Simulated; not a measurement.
{"formula": "SeI3", "space_group": "C2/m", "property": "orbital make-up of the electronic states", "method": {"name": "r²SCAN+rVV10, with Löwdin's projections of the states", "program": "our DFT code", "known_error": "In our tests on 61 crystals, our DFT code and VASP agreed within 0.05 eV on a centre and 1 point on a share nine times in ten, but another choice of orbitals often changes a share by 10 to 60% of itself, and typically moves a centre by 0.1 eV, or by 0.3 for an early metal's d and 0.7 for a metal's p."}, "notes": ["Our DFT code projects the states on free atoms' orbitals, made orthogonal by Löwdin's method, and our own script averages over energy, so counts and shares are approximate.", "A shell's centre is the mean energy of the middle 80% of its filled states, over all its element's atoms, and its marks are the means around their 10% and 90% points. Its count includes its share of the bonds, so a formally empty shell has one too.", "Energies are from the valence-band top, and states are counted down to −17 eV. A shell may have gaps between its marks, so its centre is a mean and needn't be a level. Weight in a distant band can pull a mark far out, and the centre too.", "The shares of the highest filled and the lowest empty state are means over any states that are degenerate with them. Those within 0.3 eV can differ, since a flatter band nearby can outweigh that state.", "The rest of the states lies in shells that aren't named, such as most elements' outer s, or in no orbital, as between the atoms.", "These states are calculated without spin–orbit coupling, which would split I 5p and Se 4p.", "The remaining notes are on the crystal's structure and ground state.", "The gap of a halide in r²SCAN+rVV10 is typically 25 to 35% too narrow, by our tests."], "values": {"filled_shells": {"Se 4p": {"electrons_per_atom": 3.9, "centre_eV": -3.61, "lower_mark_eV": null, "upper_mark_eV": -0.8}, "I 5p": {"electrons_per_atom": 5.0, "centre_eV": -1.98, "lower_mark_eV": -4.6, "upper_mark_eV": -0.6}}, "shares_within_0.3_eV_of_the_valence_band_top_percent": {"I 5p": 79, "Se 4p": 18, "the rest": 4}, "shares_within_0.3_eV_of_the_conduction_band_bottom_percent": {"I 5p": 71, "Se 4p": 22, "the rest": 7}, "shares_of_the_highest_filled_state_percent": {"I 5p": 73, "Se 4p": 23, "the rest": 4}, "shares_of_the_lowest_empty_state_percent": {"I 5p": 70, "Se 4p": 21, "the rest": 9}}, "structure": {"cell": {"a": 15.546, "b": 9.288, "c": 4.525, "beta": 98.89}, "sites": [["Se", "4i", 0.0757, 0, 0.1029], ["I", "4i", 0.3093, 0, 0.4537], ["I", "8j", 0.1228, 0.2368, 0.8212]], "relaxed_in": "r²SCAN+rVV10", "starting_structure": "a calculated one from the Open Quantum Materials Database"}, "ground_state": {"method": "r²SCAN+rVV10", "program": "our DFT code", "energy_above_hull_meV_per_atom": 0, "magnetic_order": "none"}, "notes_on_the_results": {"notes": ["Part of Se 4p lies far down, among the s bands, which pull its lower mark down to −7.5 eV, so that isn't given as a value.", "The remaining notes are on the crystal's structure and ground state.", "The crystal's relaxation began in space group Cm with 8 atoms in the primitive cell, and ended within 0.03 Å of the higher symmetry of space group C2/m."]}, "run_times": {"this_property": ["Our DFT code, r²SCAN+rVV10 single point with density of states (8 atoms, 96 k-points, 637-point k-mesh for the density of states): 24 s on 16 vCPUs (AMD EPYC)."]}}